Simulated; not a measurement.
{"formula": "Cu2CoF6", "space_group": "C2/m", "property": "refractive index and optical absorption", "method": {"name": "r²SCAN+U by independent particles, moved to HSE06's gap, without excitons, local fields, phonons or spin–orbit coupling", "program": "dft", "known_error": "We have no test on magnets, and in our tests on 54 other crystals with direct gaps over 1.2 eV, it missed the refractive index measured below the gap by 3% on average."}, "notes": ["The onsets share the error of HSE06's gap. In our tests on 44 magnetic insulators of 3d metals, HSE06 missed the measured gap, mostly an edge of absorption, by 0.7 eV on average, and was usually too wide.", "The remaining notes are on the crystal's structure and ground state.", "r²SCAN+U can choose the wrong magnetic order, or give one to a crystal that really has none."], "caution": "Some of these results are doubtful; see the notes after them.", "structure": {"cell": {"a": 10.532, "b": 3.695, "c": 6.597, "beta": 122.16}, "sites": [["Cu", "4i", 0.1801, 0, 0.6263], ["Co", "2a", 0, 0, 0], ["F", "4i", -0.0068, 0, 0.6953], ["F", "4i", 0.2982, 0, 0.3808], ["F", "4i", 0.3655, 0, 0.9228]], "relaxed_in": "r²SCAN+U (U = 2.3 eV on Co)", "starting_structure": "a calculated one from the Alexandria database"}, "values": {"refractive_index_at_long_wavelengths": 1.59, "electronic_permittivity": 2.52, "refractive_index_at_589_nm": 1.61, "refractive_index_at_589_nm_by_polarisation": {"at 27° from a": 1.5, "at 59° from c": 1.61, "along b": 1.72}, "birefringence_at_long_wavelengths": 0.185, "birefringence_at_589_nm": 0.217, "abbe_number": 31, "onset_of_direct_absorption_at_1_per_μm_eV": 4.25, "onset_above_band_gap_eV": 0.04, "onset_of_direct_absorption_at_10_per_μm_eV": 4.72, "direct_absorption_at_589_nm_per_μm": 0, "efficiency_of_an_ideal_solar_cell_0.5_μm_thick_by_direct_absorption_percent": 0.0}, "ground_state": {"method": "r²SCAN+U", "program": "dft", "energy_above_hull_meV_per_atom": 69, "magnetic_order": "antiferromagnetic"}, "notes_on_the_results": {"notes": ["Every transition is moved up by 2.49 eV, which makes the least direct gap 4.22 eV, as in HSE06. That is also its band gap, to within 0.02 eV.", "The transition across r²SCAN+U's least direct gap is weak: its Kane energy 2|p|²/m is 0.01 eV, as a mean over polarisations. No transition at that point up to 3.0 eV higher has a mean Kane energy of 1 eV.", "The polarisations' onsets lie close together: their spread, from where one reaches 1 per μm to where all do, is 0.07 eV.", "Up to 11 eV, the mean ε₂, smoothed, has 5 peaks, of which the lowest in energy and the most prominent are 0.41 at 4.4 eV, 1.7 at 4.8 eV, 2.3 at 5.5 eV and 1.3 at 7.9 eV.", "The shift exceeds the gap that it corrects, so the strength of the absorption near the edge is uncertain. Where that absorption is strong, the index is uncertain too, even at long wavelengths. In a magnet one shift for all transitions is crude, and those within an ion's own shell, which colour many such crystals, are missing. Its magnetic order, with its orbitals, has less symmetry than the given structure, and so adds to any difference between polarisations. Domains, or warmth, would average that part out.", "The remaining notes are on the crystal's structure and ground state.", "In its magnetic order, a distortion shifts atoms by up to 0.02 Å, which is averaged out in the structure that is given.", "The crystal has moments on Cu, which has no U, and in our tests on such compounds the gap in r²SCAN+U was typically a third of HSE06's."]}, "run_times": {"this_property": ["HSE06 single point with band energies (18 atoms, 48 k-points, bands at 7 k-points, spin-polarised): 1.9 min on 16 vCPUs (AMD EPYC).", "r²SCAN+U single point with independent-particle optics, 2 runs (18 atoms, 210 k-points, spin-polarised): 88 s (1 k-point for the optics, 35 empty bands) and 29 min (60 empty bands) on 16 vCPUs (AMD EPYC).", "Together these used 8.7 vCPU-hours."]}}